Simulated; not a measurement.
{"formula": "Sn2IF3", "space_group": "Cmcm", "property": "orbital make-up of the electronic states", "method": {"name": "r²SCAN, with Löwdin's projections of the states", "program": "our DFT code", "known_error": "In our tests on 61 crystals, our DFT code and VASP agreed within 0.05 eV on a centre and 1 point on a share nine times in ten, but another choice of orbitals often changes a share by 10 to 60% of itself, and typically moves a centre by 0.1 eV, or by 0.3 for an early metal's d and 0.7 for a metal's p."}, "notes": ["Our DFT code projects the states on free atoms' orbitals, made orthogonal by Löwdin's method, and our own script averages over energy, so counts and shares are approximate.", "A shell's centre is the mean energy of the middle 80% of its filled states, over all its element's atoms, and its marks are the means around their 10% and 90% points. Its count includes its share of the bonds, so a formally empty shell has one too.", "What a shell has below the lowest energy that is counted, as in the 2s bands of N, O and F, is left out, so its count can be short.", "Energies are from the valence-band top, and states are counted down to −12 eV, or −17 for Sn 5s. A shell may have gaps between its marks, so its centre is a mean and needn't be a level. Weight in a distant band can pull a mark far out, and the centre too.", "The shares of the highest filled and the lowest empty state are means over any states that are degenerate with them. Those within 0.3 eV can differ, since a flatter band nearby can outweigh that state.", "The rest of the states lies in shells that aren't named, such as most elements' outer s, or in no orbital, as between the atoms.", "These states are calculated without spin–orbit coupling, which would split I 5p and Sn 5p.", "The remaining notes are on the crystal's structure and ground state.", "The gap of a halide in r²SCAN is typically 25 to 35% too narrow, by our tests.", "With spin–orbit coupling a gap in r²SCAN is usually too narrow, so it needn't be nearer the real one than the gap without."], "values": {"filled_shells": {"Sn 5s": {"electrons_per_atom": 1.8, "centre_eV": -4.41, "lower_mark_eV": -8.4, "upper_mark_eV": -0.7}, "Sn 5p": {"electrons_per_atom": 1.0, "centre_eV": -4.07, "lower_mark_eV": -8.0, "upper_mark_eV": -1.1}, "I 5p": {"electrons_per_atom": 5.4, "centre_eV": -1.25, "lower_mark_eV": -3.1, "upper_mark_eV": -0.5}, "F 2p": {"electrons_per_atom": 5.6, "centre_eV": -5.32, "lower_mark_eV": -7.5, "upper_mark_eV": -3.7}}, "shares_within_0.3_eV_of_the_valence_band_top_percent": {"I 5p": 59, "Sn 5s": 27, "F 2p": 9, "Sn 5p": 4, "the rest": 1}, "shares_within_0.3_eV_of_the_conduction_band_bottom_percent": {"Sn 5p": 79, "F 2p": 6, "I 5p": 3, "Sn 5s": 1, "the rest": 12}, "shares_of_the_highest_filled_state_percent": {"I 5p": 52, "Sn 5s": 32, "F 2p": 12, "Sn 5p": 3, "the rest": 1}, "shares_of_the_lowest_empty_state_percent": {"Sn 5p": 76, "F 2p": 9, "I 5p": 1, "the rest": 15}}, "structure": {"cell": {"a": 4.311, "b": 14.168, "c": 9.055}, "sites": [["Sn", "8f", 0, 0.1416, 0.0382], ["I", "4c", 0, 0.4987, 0.25], ["F", "4c", 0, 0.2077, 0.25], ["F", "8f", 0, 0.2902, 0.5399]], "relaxed_in": "r²SCAN", "starting_structure": "a calculated one from the Materials Project"}, "ground_state": {"method": "r²SCAN", "program": "our DFT code", "energy_above_hull_meV_per_atom": 0, "magnetic_order": "none"}, "run_times": {"this_property": ["Our DFT code, r²SCAN single point with density of states (12 atoms, 108 k-points, 1,176-point k-mesh for the density of states): 29 s on 16 vCPUs (AMD EPYC)."]}}